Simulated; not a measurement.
{"formula": "BeSe", "space_group": "F-43m", "property": "barrier to an ion's migration", "of": {"ion": "Be", "charge": 2, "mechanism": "vacancy", "path": "the easiest"}, "method": {"name": "HSE06 in a supercell, on paths from nudged elastic bands in the learned potential PET-MAD", "program": "The DFT code, with UPET 0.3.1 and ASE 3.30 for the paths", "known_error": "In our tests on 21 barriers of charged defects in insulators, nearly all of them vacancies, HSE06 missed the measured one by 0.16 eV on average and was too low in 17, where r²SCAN missed by 0.13 eV."}, "notes": ["The barrier is the least energy, above the lowest form of one isolated vacancy, at which the hops that were found join into an endless path. The energy to make the vacancy, its binding to other defects, and zero-point motion are left out.", "The potential's own values and the size corrections come from structures that the learned potential PET-MAD relaxed and DFT didn't. The potential was trained on r²SCAN, and has no notion of charge.", "Each energy has its own size correction, for the strain between the defect and its periodic copies, which the potential finds in a cell of 324 atoms. By a sum over point charges, the charge's interaction with its copies makes the barrier too high by about 0.8 eV divided by the static permittivity, which wasn't calculated.", "HSE06 samples the supercell's whole zone with one special k-point.", "The search follows a limited number of forms and hops, and can miss a lower path.", "Fixed settings of the search for hops, unless a run says otherwise: BFGS relaxes the defect's forms to 0.015 eV/Å or for 150 steps, whichever comes first. A band starts with 5 to 9 images between its ends, and has springs of 1 eV/Å² and the improved tangent. FIRE moves it to 0.3 eV/Å or for 25 steps, and then, with its top image climbing and looser limits for the others, to 0.04 eV/Å or for 80 steps. A band that passes a resting place is split there. A top image that hasn't settled is then moved on its own, by BFGS. A hop is given up if its ends relax to other places, if over 0.12 eV/Å is left on its top image, or if an atom jumps over 2.2 Å between images. In a larger cell BFGS relaxes each form and saddle to 0.01 eV/Å or for 110 steps, with a saddle kept from moving along its band. Any band still running 120 minutes into the search is stopped, and so is any relaxation at 180 minutes.", "Fixed settings of DFT's correction of a hop: it takes up to 10 quasi-Newton steps, which start from the potential's force constants and move no atom over 0.2 Å. They end once the next is predicted to change the energy by under 0.02 eV, or 0.06 after the last that is allowed, and that change is added. A saddle whose first forces reach 0.15 eV/Å (rms) is also tested by a step off it, if any step is left. HSE06 takes its own such steps after the semilocal functional's, from that one's geometry and force constants wherever it has settled the cell.", "The remaining notes are on the crystal's structure and ground state.", "The gap in r²SCAN is typically 20 to 30% too narrow, by our tests."], "structure": {"cell": {"a": 5.162}, "sites": [["Be", "4a", 0, 0, 0], ["Se", "4c", 0.25, 0.25, 0.25]], "relaxed_in": "r²SCAN", "starting_structure": "a calculated one from the Materials Project"}, "values": {"barrier_eV": 1.67, "path_crosses_the_crystal": "in all three directions", "hops_calculated_in_DFT": [{"between": "two Be sites", "length_Å": 3.65, "direction": "along ⟨110⟩", "saddle_above_the_lowest_form_eV": 1.67}], "neighbours_of_the_moving_ion": {"at_the_limiting_saddle": "1 Se at 2.08 Å, 4 more Se at 2.58 Å and 2 Be at 2.85 Å", "nearest_other_atom_there": "Se at 3.37 Å", "nearest_Se_there_had_they_not_moved": "1.86 Å", "nearest_Se_when_it_is_on_its_lattice_site": "4 at 2.24 Å"}, "size_correction_in_the_barrier_eV": -0.01, "by_the_learned_potential_alone": {"barrier_eV": 1.56, "energies_along_the_limiting_hop_without_size_correction_eV": [0.0, 0.36, 0.95, 1.38, 1.56, 1.41, 0.99, 0.37, 0.0], "limiting_hop_bows_by_Å": 0.7}}, "ground_state": {"method": "r²SCAN", "program": "dft", "energy_above_hull_meV_per_atom": 0, "magnetic_order": "none"}, "notes_on_the_results": {"notes": ["The supercell has 54 atoms and repeats every 11.0 Å, with the crystal's lattice held. The vacancy is made by removing Be²⁺, against a uniform background charge, so no polaron goes with it. The lattice is r²SCAN's, and HSE06's own could give another barrier. The potential has no notion of charge, so its own energies may be those of another charge.", "For comparison, r²SCAN by the DFT code puts the limiting saddle 1.67 eV above the same form of the vacancy, with the same correction for the cell's size, where HSE06 has 1.67.", "On the vacancy and the saddle as r²SCAN had relaxed them, HSE06 found forces of 0.06 and 0.06 eV/Å (rms), so small that the gain from relaxing was only estimated.", "In the supercell the potential has 1.56 eV for the saddle that limits its own easiest path, and on the same structures, with no atom moved, a second potential, PET-OMat, has 1.49 eV."]}, "run_times": {"this_property": ["HSE06 single point, 3 runs: from 4 s (2 atoms, 5×5×5 k-mesh) to 33 s (53 atoms, 1 k-point, charged cell) on 16 vCPUs (AMD EPYC), summing to 67 s.", "r²SCAN single point, 7 runs: from 2 s (2 atoms, 5×5×5 k-mesh) to 30 s (53 atoms, 1 k-point, charged cell) on 4 vCPUs, summing to 97 s.", "The learned potential PET-MAD, relaxations and nudged elastic bands for a vacancy's hops (53 atoms, at least 2 paths, minima and saddles relaxed again with 323 atoms): 3.8 min on 16 vCPUs (AMD EPYC).", "The learned potential PET-MAD, finite-difference Hessian to precondition DFT's steps, 2 runs (53 atoms): 31 to 70 s each on 4 vCPUs.", "Together these used 91 vCPU-minutes."]}}